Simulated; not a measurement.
{"formula": "SrCuCrTe3", "space_group": "Cmcm", "property": "plasma frequency and Fermi velocity", "method": {"name": "r²SCAN+rVV10", "program": "The DFT code and BoltzTraP2 26.3.1", "known_error": "In our tests on 28 metals, its plasma frequencies missed the measured ones by 13% in the median and were mostly too high, most of all in the magnets Fe and FeSn, at 1.7 and 2.6 times the measured."}, "notes": ["BoltzTraP2 interpolated the bands from 810 irreducible k-points. The sums over the Fermi surface are at 300 K, without spin–orbit coupling. The plasma frequency is Drude's, unscreened. All electrons are taken to have one mean free path λ, which isn't calculated. Correlations that make electrons heavier are left out.", "These are the figures of the magnetic order that is given, and can change much with that order.", "The remaining notes are on the crystal's structure and ground state.", "r²SCAN+rVV10 can give a metal moments that are too large, or that the real one lacks, and can choose the wrong order."], "caution": "Some of these results are doubtful; see the notes after them.", "values": {"plasma_frequency_eV": 1.43, "rms_fermi_velocity_1e5_m_per_s": 3.44, "resistivity_times_mean_free_path_1e-16_ohm_m2": 88.0, "lowest_plasma_frequency_eV": 0.72, "highest_plasma_frequency_eV": 1.91, "resistivity_times_mean_free_path_along_best_axis_1e-16_ohm_m2": 54.2, "resistivity_times_mean_free_path_along_worst_axis_1e-16_ohm_m2": 306, "spin_polarisation_of_current_percent": 77}, "structure": {"cell": {"a": 4.19, "b": 13.78, "c": 10.725}, "sites": [["Sr", "4c", 0, 0.2386, 0.25], ["Cu", "4c", 0, 0.5375, 0.25], ["Cr", "4a", 0, 0, 0], ["Te", "4c", 0, 0.9286, 0.25], ["Te", "8f", 0, 0.3675, 0.5425]], "relaxed_in": "r²SCAN+rVV10", "starting_structure": "a calculated one from the Open Quantum Materials Database"}, "ground_state": {"method": "r²SCAN+rVV10", "program": "dft", "energy_above_hull_meV_per_atom": 86, "magnetic_order": "ferromagnetic", "kind_of_order_is_decided_in_this_method": false}, "notes_on_the_results": {"notes": ["The plasma frequency is 1.91 eV along c, 1.41 along a and 0.72 along b, with a root mean square of 1.43.", "The resistivity times λ is 54.2 × 10⁻¹⁶ Ω m² along c, 81.0 along a and 306 along b, with a harmonic mean of 88.0.", "The mean plasma frequency is 1.35 eV for the majority spin and 0.49 eV for the minority spin, which add in squares. In these sums the two spins have 0.14 and 0.03 states per eV and atom, with root-mean-square velocities of 3.62 and 2.64 × 10⁵ m/s. With one relaxation time, the current's spin polarisation is 77%, in favour of the majority spin.", "In this method it has few carriers, whose number rests on a slight overlap of the bands, so these figures are only rough.", "The remaining notes are on the crystal's structure and ground state.", "The magnetic order is undecided, since the lowest states are too close to rank with confidence."]}, "run_times": {"this_property": ["r²SCAN+rVV10 single point with band energies, 8 runs (12 atoms, 288 k-points, spin-polarised): from 31 s (bands at 66 k-points) to 2.2 min (bands at 405 k-points) on 16 vCPUs, summing to 7.5 min.", "BoltzTraP2, band interpolation and Boltzmann transport, 4 runs (12 atoms, 11 bands): from 3 s (66 irreducible k-points) to 6 s (810 irreducible k-points) on 4 vCPUs (AMD EPYC), summing to 16 s.", "Together these used 2.0 vCPU-hours."]}}